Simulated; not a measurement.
{"formula": "Cs2HfTe3", "space_group": "Cmcm", "property": "spin–orbit splittings at the band edges", "method": {"name": "r²SCAN with spin–orbit coupling", "program": "dft", "known_error": "In our tests on 11 semiconductors with no atom heavier than tellurium, r²SCAN's split-off energies were typically 5% under the measured ones (in Carrier and Wei, arXiv:cond-mat/0403409), while its gaps are usually too narrow, and its spin splittings have had only one test against measurement (Sakano et al., arXiv:1205.3005)."}, "notes": ["The bands, and so the gap, were made self-consistent with spin–orbit coupling, with no atom moved.", "The crystal has an inversion, which with time reversal keeps every level twofold, so no band's spins are split.", "Coordinates of k are in the reciprocal axes of the conventional cell.", "The remaining notes are on the crystal's structure and ground state.", "The gap in r²SCAN+rVV10 is typically 20 to 30% too narrow, by our tests."], "structure": {"cell": {"a": 13.547, "b": 10.18, "c": 7.619}, "sites": [["Cs", "8g", 0.1505, 0.1697, 0.25], ["Hf", "4c", 0, 0.5806, 0.25], ["Te", "4c", 0, 0.8441, 0.25], ["Te", "8e", 0.3563, 0, 0]], "relaxed_in": "r²SCAN+rVV10", "starting_structure": "a calculated one, made by putting other elements into a structure from the Materials Project or the Crystallography Open Database and relaxing it with the learned potential PET-OMat"}, "values": {"r²SCAN_gap_without_the_coupling_eV": 1.23, "r²SCAN_gap_with_the_coupling_eV": 1.16, "valence_top_at": "zone-boundary point k = (1, 0, 0)", "conduction_bottom_at": "zone-boundary point k = (1, 0, 0)", "valence_spin_splitting_meV": 0, "valence_spin_splitting_coefficient_α_eV_Å": 0, "conduction_spin_splitting_meV": 0, "conduction_spin_splitting_coefficient_α_eV_Å": 0}, "ground_state": {"method": "r²SCAN+rVV10", "program": "dft", "energy_above_hull_meV_per_atom": 0, "magnetic_order": "none"}, "notes_on_the_results": {"notes": ["Without the coupling, neither edge is a threefold level that lies clear of the other bands, so no split-off energy is given."]}, "run_times": {"this_property": ["r²SCAN single point, 2 runs (12 atoms): 16 s (3×3×3 k-mesh) and 41 s (105 k-points) on 4 vCPUs (Intel Xeon).", "r²SCAN single point with band energies (12 atoms, 3×3×3 k-mesh, bands at 37 k-points): 6 s on 16 vCPUs (AMD EPYC).", "r²SCAN single point with band energies (12 atoms, 3×3×3 k-mesh, bands at 4 k-points): 21 s on 4 vCPUs (Intel Xeon).", "r²SCAN+SOC single point with band energies (12 atoms, 3×3×3 k-mesh, with a search for the band edges over many further k-points): 11 s on 16 vCPUs (AMD EPYC).", "Together these used 9.7 vCPU-minutes."]}}